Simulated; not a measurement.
{"formula": "Bi6SeO12", "space_group": "R-3", "property": "point defect", "of": {"defect": "interstitial O"}, "method": {"name": "HSE06 supercell at one k-point, with the atoms held where r²SCAN left them after a search in PBEsol, and corrected for its size", "program": "VASP 6.6.1, with our DFT code for the band gap and the permittivities, and pydefect 0.10.1 for the correction", "known_error": "This sort of defect wasn't checked systematically, but donors' levels deeper than 0.1 eV were 0.3 eV from measured ones on average, and anion vacancies' 0.5 eV."}, "notes": ["Charges from +2 to −2 were calculated, in a supercell of 76 atoms whose images lie 10.4 Å apart. There, at one mean-value k-point, away from Γ, VASP relaxed 17 defect structures with PBEsol, and then, with r²SCAN, the best at each charge that the defect held. A relaxation stops, often at its first step in the second functional, once it is predicted to gain under 4 meV more in the first or 8 meV in the second, and that gain is counted. One that runs out of steps may have up to 50 meV left. The size correction (after Kumagai and Oba) uses a static permittivity of 25 to 46 by axis.", "Each charge's spin was chosen at a k-point that splits degenerate levels, and in PBEsol unless another came close there, so a higher one may be the true one. Only its likeliest places were calculated, so a lower one may have been missed. Only the nearest neighbours are listed, so longer bonds may be left out.", "The remaining notes are on the crystal's structure and ground state.", "With spin–orbit coupling a gap in r²SCAN is usually too narrow, so it needn't be nearer the real one than the gap without."], "caution": "Some of these results are doubtful; see the notes after them.", "values": {"host_band_gap_eV": 3.03, "stable_charges": [2, 1, 0, -1, -2], "transition_levels": [{"charges": "+2/+1", "above_valence_band_eV": 0.76, "below_conduction_band_eV": 2.26}, {"charges": "+1/0", "above_valence_band_eV": 0.95, "below_conduction_band_eV": 2.07}, {"charges": "0/-1", "above_valence_band_eV": 1.08, "below_conduction_band_eV": 1.95}, {"charges": "-1/-2", "above_valence_band_eV": 1.92, "below_conduction_band_eV": 1.11}]}, "structure": {"cell": {"a": 10.412, "c": 9.186}, "sites": [["Bi", "18f", 0.0471, 0.2372, 0.6597], ["Se", "3a", 0, 0, 0], ["O", "18f", 0.0363, 0.161, 0.8894], ["O", "18f", 0.0399, 0.203, 0.3922]], "relaxed_in": "r²SCAN", "starting_structure": "a calculated one from the Alexandria database"}, "ground_state": {"method": "r²SCAN", "program": "our DFT code", "energy_above_hull_meV_per_atom": 103, "magnetic_order": "none"}, "notes_on_the_results": {"notes": ["VASP then ran HSE06 on six of the defect's structures and on the perfect cell, with the atoms held. Those are the states that were stable in r²SCAN or might become so, and the hybrid hasn't tested any other charge. The valence-band top is the perfect cell's highest level, moved by r²SCAN's step from its k-point to the true top, and the gap of 3.0 eV is HSE06's by our DFT code. These values leave out spin–orbit coupling, which narrows the ground state's gap by 0.13 eV.", "As the Fermi level rises through the gap, the defect's charge goes from +2 to +1, then 0, then −1, then −2. (+2/+1) lies 0.76 eV above the valence-band top and 2.26 eV below the conduction-band bottom. (+1/0) lies 0.95 eV above the valence-band top and 2.07 eV below the conduction-band bottom. (0/−1) lies 1.08 eV above the valence-band top and 1.95 eV below the conduction-band bottom. (−1/−2) lies 1.92 eV above the valence-band top and 1.11 eV below the conduction-band bottom.", "Counting from the valence-band top, the study from r²SCAN's energies, in the same gap, has (+2/0) at 0.76 eV; (0/−1) at 1.13 eV; (−1/−2) at 1.97 eV.", "At a charge of −2, it has 3 Bi at 2.24 Å and 4 O at 2.51 to 2.65 Å. At a charge of −1, with one unpaired electron and 70% of the atoms' spin on four O and one Bi, it has 3 Bi at 2.10 to 2.14 Å and 3 O at 2.48 to 2.51 Å. At a charge of 0, it has 3 Bi at 2.08 to 2.16 Å and 3 O at 2.51 Å. At a charge of +1, with one unpaired electron and 42% of the atoms' spin on one O, it has 1 O at 1.40 Å. At a charge of +2, it has 1 O at 1.41 Å.", "At a charge of +1, HSE06 leaves a force of 1.6 eV/Å, net of any in the perfect cell, on an atom, so that state might gain up to some tenths of an eV by relaxing.", "The charges +1 and 0 are stable by 0.09 eV at most, which is within this method's error, so they may not all be stable. In such a compound of Bi, HSE06's gap may be too wide as well as too narrow, and the levels' depths err with it.", "The remaining notes are on the crystal's structure and ground state.", "Without spin–orbit coupling, a wide gap in r²SCAN of an oxide of Bi is typically within about 10% of the measured edge of absorption."]}, "run_times": {"this_property": ["Our DFT code, r²SCAN single point, 2 runs (19 atoms): 24 s (54 k-points) and 31 s (144 k-points) on 4 vCPUs.", "Our DFT code, HSE06 single point with band energies (19 atoms, 54 k-points, bands at 2 k-points): 99 s on 16 vCPUs (AMD EPYC).", "Our DFT code, r²SCAN single point with band energies (19 atoms, 80 k-points, bands at 4 k-points): 16 s on 4 vCPUs (Intel Xeon 6975P-C).", "Our DFT code, r²SCAN DFPT Γ-point phonons, permittivity and Born charges with their ground state (19 atoms, 4×4×4 k-mesh, further k-points of its own for the field's response): 3.6 min on 4 vCPUs (Intel Xeon 6975P-C).", "pydefect, finite-size charge corrections, 28 runs: 2 to 8 s each on 4 vCPUs, summing to 88 s.", "Its runs, timed or not, include those on the perfect crystal, and the semilocal search for the defect's structures."]}}